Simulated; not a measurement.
{"series": "A molecule parts over two of the surface's atoms (the etchant: HF; the surface: hydroxylated anatase TiO₂(001), with 4.7 terminal OH per nm²; the atoms to which its halves are drawn: Ti and OH)", "what_changes": "the proton's relay", "about": "These values are gathered from the members' own records, and the series may have further members that aren't given here. A pair of members is compared in the methods that have both. The methods disagree on it if two put it in opposite orders, each by more than any stated margin, and it's otherwise too close to tell if one is within that margin. Signs are counted likewise. A percentage is null where the mean size is within the margin. Agreement between methods doesn't show that they're right.", "quantities": [{"quantity": "the barrier from the lowest earlier minimum on the surface to the saddle, in eV", "methods_and_checks": ["Plane-wave PAW DFT on slabs in the DFT code, with no zero-point terms. A learned potential proposed the structures, r²SCAN+rVV10 converged them, and any other method is a single point on those. This sort of step hasn't been checked against measurements. Where 17 saddles from the same search were set against experiments, mostly for small molecules on silicon and metals, r²SCAN+rVV10's energy from the gas was off by 0.38 eV on average (70% of their mean size), and too low in 16. RPBE has no dispersion term, so can put a state that dispersion binds, as it does a large adsorbed molecule, far too high. The methods' agreement is therefore also counted without it."], "members": [{"member": "HF", "note": "Its own record lists a doubt.", "r²SCAN+rVV10": 0.31, "HSE06-D3(BJ)": 0.5, "rev-vdW-DF2": 0.43, "RPBE": 0.8, "ωB97M-V": 0.43}, {"member": "H₂O", "note": "Its own record lists a doubt.", "r²SCAN+rVV10": 0.48, "HSE06-D3(BJ)": 0.66, "rev-vdW-DF2": 0.62, "RPBE": 0.89, "ωB97M-V": 0.55}, {"member": "NH₃", "note": "Its own record lists a doubt. Its path starts with one bond already parted, for which no saddle was located.", "r²SCAN+rVV10": 0.14, "HSE06-D3(BJ)": 0.11, "rev-vdW-DF2": 0.13, "RPBE": 0.01, "ωB97M-V": 0.16}, {"member": "none", "note": "Its own record lists a doubt.", "r²SCAN+rVV10": 0.39, "HSE06-D3(BJ)": 0.57, "rev-vdW-DF2": 0.47, "RPBE": 0.75, "ωB97M-V": 0.5}], "agreement": {"margin": 0.03, "all methods but RPBE": {"on_each_member's_sign": {"agree": 4, "disagree": 0}, "on_each_pair's_order": {"agree": 6, "disagree": 0}}, "all methods": {"on_each_member's_sign": {"agree": 3, "disagree": 0, "too_close_to_tell": 1}, "on_each_pair's_order": {"agree": 5, "disagree": 1}}, "HSE06-D3(BJ) against r²SCAN+rVV10": {"on_each_member's_sign": {"agree": 4, "disagree": 0}, "on_each_pair's_order": {"agree": 6, "disagree": 0}, "mean_difference": 0.13, "mean_absolute_difference_as_percent_of_the_mean_size": 43.9, "mean_absolute_difference_in_changes_between_members_as_percent_of_their_mean_size": 60.0}, "rev-vdW-DF2 against r²SCAN+rVV10": {"on_each_member's_sign": {"agree": 4, "disagree": 0}, "on_each_pair's_order": {"agree": 6, "disagree": 0}, "mean_difference": 0.0825, "mean_absolute_difference_as_percent_of_the_mean_size": 26.5, "mean_absolute_difference_in_changes_between_members_as_percent_of_their_mean_size": 44.5}, "ωB97M-V against r²SCAN+rVV10": {"on_each_member's_sign": {"agree": 4, "disagree": 0}, "on_each_pair's_order": {"agree": 6, "disagree": 0}, "mean_difference": 0.08, "mean_absolute_difference_as_percent_of_the_mean_size": 24.2, "mean_absolute_difference_in_changes_between_members_as_percent_of_their_mean_size": 30.9}, "RPBE against r²SCAN+rVV10": {"on_each_member's_sign": {"agree": 3, "disagree": 0, "too_close_to_tell": 1}, "on_each_pair's_order": {"agree": 5, "disagree": 1}, "mean_difference": 0.283, "mean_absolute_difference_as_percent_of_the_mean_size": 105.3, "mean_absolute_difference_in_changes_between_members_as_percent_of_their_mean_size": 173.6}}}, {"quantity": "the largest rise on the whole way from the reactants to the products, any desorption included, in eV", "methods_and_checks": ["Plane-wave PAW DFT on slabs in the DFT code, with no zero-point terms. A learned potential proposed the structures, r²SCAN+rVV10 converged them, and any other method is a single point on those. This sort of step hasn't been checked against measurements. Where 17 saddles from the same search were set against experiments, mostly for small molecules on silicon and metals, r²SCAN+rVV10's energy from the gas was off by 0.38 eV on average (70% of their mean size), and too low in 16. RPBE has no dispersion term, so can put a state that dispersion binds, as it does a large adsorbed molecule, far too high. The methods' agreement is therefore also counted without it."], "members": [{"member": "HF", "note": "Other bonds changed too, so its value isn't this step's."}, {"member": "H₂O", "note": "Its own record lists a doubt. It includes the relay's own desorption.", "r²SCAN+rVV10": 1.14, "HSE06-D3(BJ)": 1.08, "rev-vdW-DF2": 1.06, "RPBE": 0.89, "ωB97M-V": 0.86}, {"member": "NH₃", "note": "Its own record lists a doubt. Its path starts with one bond already parted, for which no saddle was located. It includes the relay's own desorption.", "r²SCAN+rVV10": 1.45, "HSE06-D3(BJ)": 1.12, "rev-vdW-DF2": 1.17, "RPBE": 0.09, "ωB97M-V": 1.23}, {"member": "none", "note": "Its own record lists a doubt. In r²SCAN+rVV10 its surface after the step lies 1.46 eV above the lowest product found, so a better way to the gas may need up to that much less.", "r²SCAN+rVV10": 1.75, "HSE06-D3(BJ)": 2.09, "rev-vdW-DF2": 1.76, "RPBE": 1.72, "ωB97M-V": 1.67}], "agreement": {"margin": 0.03, "all methods but RPBE": {"on_each_member's_sign": {"agree": 3, "disagree": 0}, "on_each_pair's_order": {"agree": 3, "disagree": 0}}, "all methods": {"on_each_member's_sign": {"agree": 3, "disagree": 0}, "on_each_pair's_order": {"agree": 2, "disagree": 1}}, "HSE06-D3(BJ) against r²SCAN+rVV10": {"on_each_member's_sign": {"agree": 3, "disagree": 0}, "on_each_pair's_order": {"agree": 3, "disagree": 0}, "mean_difference": -0.0167, "mean_absolute_difference_as_percent_of_the_mean_size": 16.8, "mean_absolute_difference_in_changes_between_members_as_percent_of_their_mean_size": 109.8}, "rev-vdW-DF2 against r²SCAN+rVV10": {"on_each_member's_sign": {"agree": 3, "disagree": 0}, "on_each_pair's_order": {"agree": 3, "disagree": 0}, "mean_difference": -0.117, "mean_absolute_difference_as_percent_of_the_mean_size": 8.5, "mean_absolute_difference_in_changes_between_members_as_percent_of_their_mean_size": 47.5}, "ωB97M-V against r²SCAN+rVV10": {"on_each_member's_sign": {"agree": 3, "disagree": 0}, "on_each_pair's_order": {"agree": 3, "disagree": 0}, "mean_difference": -0.193, "mean_absolute_difference_as_percent_of_the_mean_size": 13.4, "mean_absolute_difference_in_changes_between_members_as_percent_of_their_mean_size": 32.8}, "RPBE against r²SCAN+rVV10": {"on_each_member's_sign": {"agree": 3, "disagree": 0}, "on_each_pair's_order": {"agree": 2, "disagree": 1}, "mean_difference": -0.547, "mean_absolute_difference_as_percent_of_the_mean_size": 37.8, "mean_absolute_difference_in_changes_between_members_as_percent_of_their_mean_size": 218.0}}}, {"quantity": "the saddle's energy from the gas, in eV", "methods_and_checks": ["Plane-wave PAW DFT on slabs in the DFT code, with no zero-point terms. A learned potential proposed the structures, r²SCAN+rVV10 converged them, and any other method is a single point on those. This sort of step hasn't been checked against measurements. Where 17 saddles from the same search were set against experiments, mostly for small molecules on silicon and metals, r²SCAN+rVV10's energy from the gas was off by 0.38 eV on average (70% of their mean size), and too low in 16. RPBE has no dispersion term, so can put a state that dispersion binds, as it does a large adsorbed molecule, far too high. The methods' agreement is therefore also counted without it."], "members": [{"member": "HF", "note": "Its own record lists a doubt.", "r²SCAN+rVV10": -0.99, "HSE06-D3(BJ)": -0.7, "rev-vdW-DF2": -0.77, "RPBE": 0.06, "ωB97M-V": -0.65}, {"member": "H₂O", "note": "Its own record lists a doubt.", "r²SCAN+rVV10": -1.08, "HSE06-D3(BJ)": -0.8, "rev-vdW-DF2": -0.84, "RPBE": 0.05, "ωB97M-V": -0.74}, {"member": "NH₃", "note": "Its own record lists a doubt. Its path starts with one bond already parted, for which no saddle was located.", "r²SCAN+rVV10": -1.7, "HSE06-D3(BJ)": -1.38, "rev-vdW-DF2": -1.41, "RPBE": -0.54, "ωB97M-V": -1.49}, {"member": "none", "note": "Its own record lists a doubt.", "r²SCAN+rVV10": -0.36, "HSE06-D3(BJ)": -0.14, "rev-vdW-DF2": -0.23, "RPBE": 0.31, "ωB97M-V": -0.14}], "agreement": {"margin": 0.03, "all methods but RPBE": {"on_each_member's_sign": {"agree": 4, "disagree": 0}, "on_each_pair's_order": {"agree": 6, "disagree": 0}}, "all methods": {"on_each_member's_sign": {"agree": 1, "disagree": 3}, "on_each_pair's_order": {"agree": 5, "disagree": 0, "too_close_to_tell": 1}}, "HSE06-D3(BJ) against r²SCAN+rVV10": {"on_each_member's_sign": {"agree": 4, "disagree": 0}, "on_each_pair's_order": {"agree": 6, "disagree": 0}, "mean_difference": 0.278, "mean_absolute_difference_as_percent_of_the_mean_size": 26.9, "mean_absolute_difference_in_changes_between_members_as_percent_of_their_mean_size": 7.5}, "rev-vdW-DF2 against r²SCAN+rVV10": {"on_each_member's_sign": {"agree": 4, "disagree": 0}, "on_each_pair's_order": {"agree": 6, "disagree": 0}, "mean_difference": 0.22, "mean_absolute_difference_as_percent_of_the_mean_size": 21.3, "mean_absolute_difference_in_changes_between_members_as_percent_of_their_mean_size": 12.2}, "ωB97M-V against r²SCAN+rVV10": {"on_each_member's_sign": {"agree": 4, "disagree": 0}, "on_each_pair's_order": {"agree": 6, "disagree": 0}, "mean_difference": 0.277, "mean_absolute_difference_as_percent_of_the_mean_size": 26.9, "mean_absolute_difference_in_changes_between_members_as_percent_of_their_mean_size": 12.4}, "RPBE against r²SCAN+rVV10": {"on_each_member's_sign": {"agree": 1, "disagree": 3}, "on_each_pair's_order": {"agree": 5, "disagree": 0, "too_close_to_tell": 1}, "mean_difference": 1.0, "mean_absolute_difference_as_percent_of_the_mean_size": 97.1, "mean_absolute_difference_in_changes_between_members_as_percent_of_their_mean_size": 37.7}}}, {"quantity": "the adsorption energy, in eV", "methods_and_checks": ["Plane-wave PAW DFT on slabs in the DFT code, with no zero-point terms. A learned potential proposed the structures, r²SCAN+rVV10 converged them, and any other method is a single point on those. This sort of step hasn't been checked against measurements. Where 17 saddles from the same search were set against experiments, mostly for small molecules on silicon and metals, r²SCAN+rVV10's energy from the gas was off by 0.38 eV on average (70% of their mean size), and too low in 16. RPBE has no dispersion term, so can put a state that dispersion binds, as it does a large adsorbed molecule, far too high. The methods' agreement is therefore also counted without it."], "members": [{"member": "HF", "note": "Its own record lists a doubt.", "HSE06-D3(BJ)": -1.21, "rev-vdW-DF2": -1.2, "RPBE": -0.73, "ωB97M-V": -1.08}, {"member": "H₂O", "note": "Its own record lists a doubt.", "HSE06-D3(BJ)": -1.46, "rev-vdW-DF2": -1.46, "RPBE": -0.84, "ωB97M-V": -1.29}, {"member": "none", "note": "Its own record lists a doubt.", "r²SCAN+rVV10": -0.75, "HSE06-D3(BJ)": -0.71, "rev-vdW-DF2": -0.7, "RPBE": -0.44, "ωB97M-V": -0.63}]}, {"quantity": "the reaction energy, in eV", "methods_and_checks": ["Plane-wave PAW DFT on slabs in the DFT code, with no zero-point terms. A learned potential proposed the structures, r²SCAN+rVV10 converged them, and any other method is a single point on those. This sort of step hasn't been checked against measurements. Where 17 saddles from the same search were set against experiments, mostly for small molecules on silicon and metals, r²SCAN+rVV10's energy from the gas was off by 0.38 eV on average (70% of their mean size), and too low in 16. RPBE has no dispersion term, so can put a state that dispersion binds, as it does a large adsorbed molecule, far too high. The methods' agreement is therefore also counted without it. A relay comes back unchanged, so it can't change this energy. Any differences here only show which forms of the surface and the product each case's search found."], "members": [{"member": "HF", "note": "Its own record lists a doubt. It's to the lowest product found. The path's own is -0.39 eV in r²SCAN+rVV10.", "r²SCAN+rVV10": -0.47, "HSE06-D3(BJ)": -0.42, "rev-vdW-DF2": -0.43, "RPBE": -0.53, "ωB97M-V": -0.46}, {"member": "H₂O", "note": "Its own record lists a doubt.", "r²SCAN+rVV10": -0.42, "HSE06-D3(BJ)": -0.38, "rev-vdW-DF2": -0.39, "RPBE": -0.52, "ωB97M-V": -0.43}, {"member": "NH₃", "note": "Its own record lists a doubt. It's to the lowest product found. The path's own is -0.39 eV in r²SCAN+rVV10.", "r²SCAN+rVV10": -0.47, "HSE06-D3(BJ)": -0.42, "rev-vdW-DF2": -0.43, "RPBE": -0.53, "ωB97M-V": -0.46}, {"member": "none", "note": "Its own record lists a doubt. It's to the lowest product found. The path's own is +1.00 eV in r²SCAN+rVV10.", "r²SCAN+rVV10": -0.47, "HSE06-D3(BJ)": -0.42, "rev-vdW-DF2": -0.43, "RPBE": -0.53, "ωB97M-V": -0.46}], "agreement": {"margin": 0.03, "all methods but RPBE": {"on_each_member's_sign": {"agree": 4, "disagree": 0}, "on_each_pair's_order": {"agree": 0, "disagree": 0, "too_close_to_tell": 6}}, "all methods": {"on_each_member's_sign": {"agree": 4, "disagree": 0}, "on_each_pair's_order": {"agree": 0, "disagree": 0, "too_close_to_tell": 6}}, "HSE06-D3(BJ) against r²SCAN+rVV10": {"on_each_member's_sign": {"agree": 4, "disagree": 0}, "on_each_pair's_order": {"agree": 3, "disagree": 0, "too_close_to_tell": 3}, "mean_difference": 0.0475, "mean_absolute_difference_as_percent_of_the_mean_size": 10.4, "mean_absolute_difference_in_changes_between_members_as_percent_of_their_mean_size": null}, "rev-vdW-DF2 against r²SCAN+rVV10": {"on_each_member's_sign": {"agree": 4, "disagree": 0}, "on_each_pair's_order": {"agree": 3, "disagree": 0, "too_close_to_tell": 3}, "mean_difference": 0.0375, "mean_absolute_difference_as_percent_of_the_mean_size": 8.2, "mean_absolute_difference_in_changes_between_members_as_percent_of_their_mean_size": null}, "ωB97M-V against r²SCAN+rVV10": {"on_each_member's_sign": {"agree": 4, "disagree": 0}, "on_each_pair's_order": {"agree": 0, "disagree": 0, "too_close_to_tell": 6}, "mean_difference": 0.005, "mean_absolute_difference_as_percent_of_the_mean_size": 2.2, "mean_absolute_difference_in_changes_between_members_as_percent_of_their_mean_size": null}, "RPBE against r²SCAN+rVV10": {"on_each_member's_sign": {"agree": 4, "disagree": 0}, "on_each_pair's_order": {"agree": 0, "disagree": 0, "too_close_to_tell": 6}, "mean_difference": -0.07, "mean_absolute_difference_as_percent_of_the_mean_size": 15.3, "mean_absolute_difference_in_changes_between_members_as_percent_of_their_mean_size": null}}}]}